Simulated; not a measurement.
{"formula": "Ag2HgAuF8", "space_group": "P-1", "property": "relaxed structure and formation energy", "method": {"name": "r²SCAN", "program": "dft", "known_error": "On oxides and halides in our tests, it missed measured formation enthalpies by 0.07 eV per atom and volumes by 1% on average. Its competing phases and elements may have used any of our builds. Put on one zero, their energies agreed within 0.13 meV per atom in nine of ten, but about one magnetic run in fifty ended in another state."}, "notes": ["The values with spin–orbit coupling rest on a further run, with no atom moved and the spins started along c. All the others leave it out.", "The hull is built from a list of measured and predicted phases of these elements, in the same method. Most of those were relaxed by a learned potential and then loosely by DFT, which in a few left the potential's cell as it was.", "In our tests the cohesive energies of 22 transition metals missed by 0.4 eV per atom on average, and a compound carries its elements' errors in proportion.", "The states at the Fermi level are averaged over about 0.1 eV.", "A label such as F1 counts that element's sites, in the structure's order.", "Our list of phases has no other structure of this formula, so none was compared.", "Without a U, r²SCAN can turn an insulating oxide or halide with moments into a metal.", "r²SCAN can give a metal moments that are too large, or that the real one lacks, and can choose the wrong order."], "values": {"formation_energy_eV_per_atom": -1.325, "energy_above_hull_meV_per_atom": 59, "cohesive_energy_eV_per_atom": 2.71, "band_gap_eV": 0.0, "states_at_fermi_level_per_eV_per_atom": 0.4, "unenhanced_sommerfeld_coefficient_mJ_per_K2_per_mol_of_atoms": 0.94, "density_g_per_cm3": 7.21, "volume_Å3_per_atom": 14.69, "magnetic_order": "ferromagnetic", "kind_of_order_is_decided_in_this_method": true, "net_moment_μB_per_formula_unit": 1.0, "formation_energy_with_spin_orbit_eV_per_atom": -1.33, "band_gap_with_spin_orbit_eV": 0.0, "states_at_fermi_level_with_spin_orbit_per_eV_per_atom": 0.4, "dimensions_of_bonding": 3, "is_polar": false, "nearest_neighbours_Å": {"Au–F": 1.95, "Ag–F": 2.17, "Hg–F": 2.23}, "neighbours": {"Ag": "7 F (5 at 2.17 to 2.39 and 2 at 2.68 to 2.88 Å) [1 more F at 2.99 Å]", "Hg": "8 F (4 at 2.23 to 2.24 and 4 at 2.66 to 2.78 Å)", "Au": "4 F (2 at 1.95 and 2 at 1.96 Å) [AuF₄ square, angles 86 to 94°]", "F1": "2 Ag at 2.20 and 2.39 Å and 1 Hg at 2.24 Å", "F2": "1 Au at 1.95 Å, 1 Ag at 2.35 Å (Au–F–Ag 134°) and 1 Hg at 2.78 Å", "F3": "1 Au at 1.96 Å and 2 Ag at 2.28 and 2.88 Å", "F4": "2 Ag at 2.17 and 2.68 Å and 2 Hg at 2.23 and 2.66 Å"}, "shortest_distances_of_other_pairs_Å": {"Ag–Hg": 3.68, "Ag–Au": 3.83, "Ag–Ag": 3.94}, "lowest_mixture_of_other_formulas": [{"formula": "AgAuF4", "space_group": "I4/mcm", "share_of_atoms": 0.5, "formation_energy_eV_per_atom": -1.29, "structure_is_from": "the Materials Project"}, {"formula": "AgHgF4", "space_group": "I4/mcm", "share_of_atoms": 0.5, "formation_energy_eV_per_atom": -1.477, "structure_is_from": "Alexandria"}], "energy_above_that_mixture_meV_per_atom": 59}, "structure": {"cell": {"a": 4.057, "b": 5.311, "c": 8.195, "alpha": 88.18, "beta": 89.19, "gamma": 87.49}, "sites": [["Ag", "2i", 0.4712, 0.5139, 0.2399], ["Hg", "1a", 0, 0, 0], ["Au", "1b", 0, 0, 0.5], ["F", "2i", 0.065, 0.2906, 0.8], ["F", "2i", 0.0913, 0.2033, 0.3038], ["F", "2i", 0.3702, 0.7587, 0.4603], ["F", "2i", 0.4519, 0.7592, 0.9491]], "relaxed_in": "r²SCAN", "before_relaxation": {"source": "a calculated one from the Alexandria database", "space_group": "P-1", "cell": {"a": 4.091, "b": 5.395, "c": 8.742, "alpha": 88.78, "beta": 87.23, "gamma": 88.77}, "sites": [["Ag", "2i", 0.4617, 0.5162, 0.235], ["Hg", "1a", 0, 0, 0], ["Au", "1b", 0, 0, 0.5], ["F", "2i", 0.0691, 0.2862, 0.8141], ["F", "2i", 0.071, 0.2298, 0.3204], ["F", "2i", 0.3729, 0.7736, 0.4337], ["F", "2i", 0.4665, 0.7642, 0.939]]}}, "notes_on_the_results": {"notes": ["DFT reaches this structure both by itself and after a learned potential has taken the relaxation's first steps. No distortion of lower symmetry was looked for, except any that an order of spins or orbitals brings, so the crystal may be unstable against one.", "Through its 7 F, Ag shares edges with 2 Ag and 3 Hg, and corners with 2 Ag, 1 Hg and 3 Au. Through its 8 F, Hg shares edges with 6 Ag and 2 Hg, and corners with 2 Ag and 2 Au. Through its 4 F, Au shares corners with 6 Ag and 2 Hg.", "The formation energy is relative to fcc Ag, solid Hg, fcc Au and F₂ molecules.", "Its Fermi level lies about 0.2 eV below a gap of about 0.9 eV, with 1 hole between them for every 12 atoms."]}, "run_times": {"relaxation_and_ground_state": ["The learned potential PET-MAD, first guess at the structure, which DFT may not use (12 atoms): 14 s on 4 vCPUs (AMD EPYC).", "r²SCAN single point, 3 runs (12 atoms): from 18 s (108 k-points, light settings) to 30 s (48 k-points, spin-polarised) on 4 vCPUs (Intel Xeon), summing to 77 s.", "r²SCAN single point, 25 runs (spin-polarised): from 6 s (12 atoms, 128 k-points, light settings) to 98 s (24 atoms, 252 k-points) on 16 vCPUs (Intel Xeon), summing to 9.4 min.", "r²SCAN relaxation, 5 runs (spin-polarised): from 10 s (12 atoms, 96 k-points, 2 steps) to 2.6 min (24 atoms, 120 k-points, 10 steps) on 16 vCPUs (Intel Xeon), summing to 5.0 min.", "r²SCAN single point with band energies, 2 runs (12 atoms, 504 k-points, spin-polarised): 44 s (bands at 45 k-points) and 69 s (bands at 564 k-points) on 16 vCPUs (Intel Xeon).", "r²SCAN single point with density of states (12 atoms, 108 k-points, 864-point k-mesh for the density of states, spin-polarised): 24 s on 16 vCPUs (Intel Xeon).", "r²SCAN+SOC single point with density of states (12 atoms, 108 k-points, 864-point k-mesh for the density of states): 2.2 min on 16 vCPUs (Intel Xeon).", "Together these used 5.1 vCPU-hours."]}}